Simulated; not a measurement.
{"title": "A matched pair for the selective deposition of Ru: Ru(tmm)(CO)₃, with hexyne as the inhibitor, on Ru(0001) and on Al₂O₃", "precursor": "Ru(tmm)(CO)₃ [tricarbonyl(trimethylenemethane)ruthenium]", "inhibitor": "hexyne [3-hexyne]", "co-reactant": "H₂ [hydrogen]", "series": ["Selective deposition: Ru(tmm)(CO)₃ [tricarbonyl(trimethylenemethane)ruthenium], after each inhibitor, on two surfaces. The first is bare Ru(0001), and the second is amorphous Al₂O₃ with 7.2 OH per nm²", "Selective deposition: Ru(tmm)(CO)₃ [tricarbonyl(trimethylenemethane)ruthenium], after hexyne [3-hexyne], on two surfaces. The first is bare Ru(0001), and the second is each member in turn"], "method": "Plane-wave PAW DFT, on periodic slabs. Learned potentials quenched any glass and proposed the poses and paths, and r²SCAN+rVV10 refined the lowest, so it gives the structures, bond lengths and charges. The other functionals' energies are single points on those structures, with hybrids only where the slab has a gap. A lower pose or path may exist, and only a few sorts of first reaction were searched. On a layer those were up to three sorts at what is left of the surface, and one attack on the inhibitor.", "known_errors": "Such calculations failed our test of whether they predict a measured selectivity. A kinetic rule, which we fixed beforehand, turned their energies into a call of growth on one surface, on the other, or with no selectivity. It was right for 22 of 50 published cases (44%), where always saying “no selectivity” is right for 25. Of the 25 selective cases it got 6 and had 3 backwards, and it called 9 of the other 25 selective. Where all the functionals agreed it was right for 19 of 38. On 24 further cases it got 11, as does that same guess. This tests the slabs, the energies and that rule together, and says nothing of any one energy's accuracy. The simpler comparisons of rates that are given here weren't tested themselves, and neither they nor the methods' agreement should be read as a forecast of whether or where a film grows. Each surface is one small, ideal patch, which is taken to stay as it is. A rate is that of the most reactive site that was found, however scarce, so a face with few such sites can seem as reactive as one with many. Steps, grain boundaries, dirt, later reactions, the precursor's decomposition in the gas and the growth of nuclei are left out, so a ratio of first steps' rates isn't a film's selectivity. This method's transition states missed our check against measurements: r²SCAN+rVV10 put 18 of 19, mostly of small molecules on silicon and metals, lower against the gas than experiments do, and was off by 0.38 eV on average (76% of their mean size, or 3.7 decades in a rate at 250 °C), and rev-vdW-DF2 by 0.30 eV (59%). A second check judged r²SCAN+rVV10's mean errors by pass marks that we fixed beforehand. Its measurements are mostly of small molecules, and its desorptions mostly of weakly bound ones, near 200 K. The 55 free-energy barriers to desorption from metals were 22% off, mostly too high, which passes, but is no better than guessing one value for all (rev-vdW-DF2 was 30% off, mostly too low, and misses). Without Au and Ag r²SCAN+rVV10's error is 32%, which would miss. The 31 on bare oxides and graphite were 18% off, which passes (rev-vdW-DF2 was 29% off, and misses). The 20 prefactors of desorption were 1.5 decades off, mostly too high, which only just passes, but is no better than guessing one value for all. The 16 free-energy barriers to a first reaction on metals were 26% off, mostly too low, which misses (rev-vdW-DF2 was 26% off, mostly too low, and misses). The 14 free-energy barriers to a layer's decomposition on metals were 51% off, mostly too high, which misses, and is no better than guessing one value for all (rev-vdW-DF2 was 50% off, and misses). The worst was four times too high, in a perfect layer that left its fragments no free site, and 3 more layers gave no value. The 10 chances that a precursor reacts at a collision were 4.2 decades off, too high in 8, which misses, and is no better than guessing one value for all (rev-vdW-DF2 was 4.0 decades off, too high in 8, and misses). About half of those references are our estimates from the dose that saturates a face, whereas the calculation is for its best site. The 12 chances that H₂ or CH₄ reacts at a collision with a metal were 1.6 decades off, too high in 12, which passes (rev-vdW-DF2 was 1.0 decades off, too high in 10, and passes). The 43 full layers' densities were 27% off, which misses. On metals the outcome was right for 42 of 43 molecules that react on heating, and 18 of 27 that leave whole, which misses. Another 5 of its slowest cases hadn't ended. No rate was checked for a precursor of Mo, Ru or Hf, on a native oxide, or for any precursor on a layer. The Al₂O₃ slab isn't in its lowest form. The values here count from the slab as it was prepared, unless they say otherwise.", "definitions": "Energies are electronic ones, in eV, with no zero-point term. A binding energy, a top and a reaction energy count from the surface and the molecule apart, and are negative where they lie lower. A reaction's top is its highest saddle, or what stands in for one, and its products may lie higher still. Its barrier is that top above the whole molecule's bound state, as it's given. No barrier was searched between that state and the gas or a path's start, so the desorption barrier is taken as the binding's size. A reaction's values are those of the site where its path was followed, and its product may lie lower at another. A table of the fastest reaction's rates takes each method's own fastest at each temperature. But on a layer each reaction's way in from the gas was followed too, and gives the top where it's the harder step. A layer's loss counts from the intact layer, with any co-reactant apart. It's that of one of the better-held molecules, so a weaker one may go sooner, and the last ones later. A method that has no value for it is given r²SCAN+rVV10's in the fates. Those and the uptakes are a freshly dosed layer's, before any co-reactant. A star marks what is bound to the surface, and ·H a molecule or ligand that has taken up a hydrogen.", "rates": {"about": "Rates are by transition-state theory, from each named method's energies on r²SCAN+rVV10's structures, with a value for each temperature. The spread is the range of the methods' logarithms. rev-vdW-DF2 and optB88-vdW are close kin, so their agreement shows little. Gases are ideal, with their translation, rigid rotation, symmetry number and spin. Calculated vibrations are r²SCAN+rVV10's harmonic ones, of the whole molecule and of the surface's light atoms that it engages. A small imaginary one counts as real, and any under 50 cm⁻¹ is raised to that. Estimated vibrations come from a rule of ours, which turns a gas's rigid motions into soft vibrations and is fitted to calculated ones, so their prefactors are only typical ones. On 919 calculated states, most of them outside that fit, it misses the free energy's thermal part by 12% on average (about 13-fold in a rate at 280 °C), and by far more with bulky ligands, so it's shifted to match a like calculated state where there is one. For a bulky precursor that is bonded or reacting on an insulator's layer, that shift instead comes from fits of ours to how tightly its structure is held, made on about 4,000 calculated states. With each face left out in turn, they miss those states' thermal part by 5% on average (about threefold in a rate at 250 °C). They're less sure in the most crowded states, and at a top that is no saddle. On a conductor's layer the same fits are used, and are less sure, since they were made on insulators. They're corrected there by half of their mean miss on the clean face, for that precursor or else for others. Every site is taken to cover 0.2 nm², to match the calculated one, to ignore its neighbours and to trap each molecule that strikes it while it's empty. Desorption follows from that by detailed balance. “At once” marks a constant over kT/h, about 10¹³ s⁻¹, where this theory fails and no spread is given. A reaction's rate is how fast an unreacted site is converted for good, if that were its only reaction. A product can fall back until its by-product leaves, or until a further step uses it up, which is assumed to take a second. Only the time that a site spends unreacted is counted, so a rate can exceed that step's. A layer's group that leaves as a molecule counts as lost only once it's in the gas. An H atom that splits off an arriving molecule on a metal is assumed not to return. The rate includes the wait for a molecule, so it can't exceed the collisions, and methods that all reach that limit may still differ on the barrier. Tunnelling, other conformers and a weakly bound molecule's free gliding are left out, so the spread isn't the whole error. These are single steps on an ideal face, and not rates of growth.", "celsius": [150, 250, 350], "pressures_Pa": {"precursor": 10, "inhibitor": 100, "co-reactant": 100}}, "surfaces": {"Ru(0001)": {"is": "bare Ru(0001)", "work_function_eV": {"r²SCAN+rVV10": 5.15}}, "Al₂O₃": {"is": "amorphous Al₂O₃ with 7.2 OH per nm²", "note": "This is one patch of 1.1 nm² of one glass, whose sites differ from each other and from other patches'.", "slab's_band_edges_from_the_vacuum_eV": {"r²SCAN+rVV10": {"highest_filled": -6.72, "lowest_empty": -2.14}, "HSE06-D3(BJ)": {"lowest_empty": -1.92}}}}, "precursor_on_the_clean_surfaces": {"Ru(0001)": {"cell": "1.01 nm², 64 atoms before the gas, 3×3 k-points and 540 eV", "doubts": ["Some of these results are doubtful; see the notes after them."], "whole_molecule": {"shortest_distances_Å": {"its C to the face's Ru": 2.0, "its Ru to the face's Ru": 2.66, "its O to the face's Ru": 2.19}, "its_most_stretched_bond": "Ru–C, by 61%", "bader_charge_of_the_bound_molecule_e": -1.39, "binding_energy_eV": {"r²SCAN+rVV10": -4.17, "rev-vdW-DF2": -3.54, "optB88-vdW": -3.2, "spread": "0.97 eV (23%)"}, "vibrations": "calculated", "desorption": {"log10_prefactor_per_second_at_250_C": 18.9, "log10_rate_constant_per_second": {"r²SCAN+rVV10": [-32.3, -22.5, -15.8], "rev-vdW-DF2": [-24.7, -16.3, -10.7], "optB88-vdW": [-20.7, -13.1, -8.0], "spread": [11.6, 7.8]}}}, "fastest_reaction_by_r²SCAN+rVV10_at_250_C": {"equation": "Ru(tmm)(CO)₃ → C₇H₅O₃Ru* + H*, by C–H scission", "doubts": ["Its top is the highest structure on the lowest way through all that DFT's search calculated, and may be no true saddle.", "Some of these results are doubtful; see the notes after them."], "sort": "scission of one of its C–H bonds", "lengths_at_its_top_Å": {"C–H, parting": 1.57}, "bader_charge_of_the_gas's_atoms_at_its_end_e": -1.74, "vibrations": "calculated", "log10_prefactor_per_second_at_250_C": 13.1, "notes_on_the_results": {"doubts": ["An approximate top stands in for its transition state, so its rate is rough."]}}, "other_reactions": [{"equation": "Ru(tmm)(CO)₃ → Ru(tmm)(CO)₂* + CO*", "doubts": ["Some of these results are doubtful; see the notes after them."], "notes_on_the_results": {"doubts": ["At 250 °C its product mostly falls back.", "Its top has no imaginary vibration among the atoms that were moved, so it's very flat, or needs more of the face to move.", "Its reaction energy is that of a lower form of the product, to which no way was calculated."]}}], "notes_on_the_results": {"doubts": ["The bound molecule has a bond far longer than in the gas (Ru–C, by 61%), so it's only loosely called whole. Its binding, and the barriers that count from it, are those of a molecule that has already opened or partly come apart."]}}, "Al₂O₃": {"cell": "1.11 nm², 111 atoms before the gas, 1×1 k-points and 540 eV", "whole_molecule": {"shortest_distances_Å": {"its O to the face's Al": 2.36}, "bader_charge_of_the_bound_molecule_e": 0.01, "binding_energy_eV": {"r²SCAN+rVV10": -0.78, "rev-vdW-DF2": -0.67, "optB88-vdW": -0.9, "HSE06-D3(BJ)": -0.84, "ωB97M-V": -0.81, "spread": "0.23 eV (29%)"}, "vibrations": "calculated", "desorption": {"log10_prefactor_per_second_at_250_C": 17.4, "log10_rate_constant_per_second": {"r²SCAN+rVV10": [11.0, 12.0], "rev-vdW-DF2": [10.7, 12.0, 12.9], "optB88-vdW": [8.0, 9.8, 11.0], "HSE06-D3(BJ)": [8.8, 10.4, 11.5], "ωB97M-V": [9.1, 10.7, 11.8]}}}, "fastest_reaction_by_r²SCAN+rVV10_at_250_C": {"equation": "O–H* + Ru(tmm)(CO)₃ → O–Ru(CO)₃(tmm·H)* (one of its paths)", "sort": "addition of the face's O–H to its tmm ligand and its Ru", "lengths_at_its_top_Å": {"O–H, parting": 1.19, "H–C, forming": 1.5, "Ru–O, forming": 2.18}, "bader_charge_of_the_gas's_atoms_at_its_end_e": 0.59, "vibrations": "calculated", "log10_prefactor_per_second_at_250_C": 11.8, "notes_on_the_results": {"doubts": ["A neighbouring proton served, and at the path's end its group hasn't got the reacting group's own in return."]}}, "other_reactions": [{"equation": "O–H* + Ru(tmm)(CO)₃ → O–Ru(CO)₃(tmm·H)* (one of its paths)", "doubts": ["Some of these results are doubtful; see the notes after them."], "notes_on_the_results": {"doubts": ["At 250 °C its product mostly falls back.", "A path with a saddle 0.27 eV lower was passed over, for its poorer product or its other stages.", "Its reaction energy is that of a lower form of the product, to which no way was calculated."]}}, {"equation": "Ru(tmm)(CO)₃ → Ru(tmm)(CO)₂* + CO", "r²SCAN+rVV10": {"reaction_energy_with_the_by_product_in_the_gas_eV": 0.58}, "notes_on_the_results": {"doubts": ["A path with a saddle 0.58 eV lower was passed over, for its poorer product or its other stages."]}}]}}, "inhibitor_on_the_clean_surfaces": {"Ru(0001)": {"cell": "1.01 nm², 64 atoms before the gas, 3×3 k-points and 510 eV", "whole_molecule": {"shortest_distances_Å": {"its C to the face's Ru": 2.1}, "its_most_stretched_bond": "C–C, by 18%", "bader_charge_of_the_bound_molecule_e": -0.62, "binding_energy_eV": {"r²SCAN+rVV10": -3.57, "rev-vdW-DF2": -3.21, "optB88-vdW": -3.04, "spread": "0.53 eV (15%)"}, "vibrations": "calculated", "desorption": {"log10_prefactor_per_second_at_250_C": 18.8, "log10_rate_constant_per_second": {"r²SCAN+rVV10": [-23.7, -15.5, -10.0], "rev-vdW-DF2": [-19.3, -12.0, -7.1], "optB88-vdW": [-17.3, -10.4, -5.7], "spread": [5.1, 4.3]}}}, "fastest_reaction_by_r²SCAN+rVV10_at_250_C": {"equation": "hexyne → C₆H₉* + H*, by C–H scission", "doubts": ["Some of these results are doubtful; see the notes after them."], "sort": "scission of one of its C–H bonds", "lengths_at_its_top_Å": {"C–H, parting": 1.59}, "bader_charge_of_the_gas's_atoms_at_its_end_e": -0.98, "barrier_eV": {"r²SCAN+rVV10": 0.36, "rev-vdW-DF2": 0.35, "optB88-vdW": 0.42, "spread": "0.07 eV (19%)"}, "top_eV": {"r²SCAN+rVV10": -3.21, "rev-vdW-DF2": -2.86, "optB88-vdW": -2.62, "spread": "0.59 eV (18%)"}, "reaction_energy_eV": {"r²SCAN+rVV10": -3.83, "rev-vdW-DF2": -3.44, "optB88-vdW": -3.21, "spread": "0.62 eV (16%)"}, "vibrations": "calculated", "log10_prefactor_per_second_at_250_C": 13.2, "notes_on_the_results": {"doubts": ["By r²SCAN+rVV10 at 250 °C its H could return within a second, so its rate holds only if that H is carried off.", "Its reaction energy is that of a lower form of the product, to which no way was calculated."]}}, "log10_rate_of_the_fastest_reaction_per_site_per_second": {"r²SCAN+rVV10": [5.5, 5.4, 5.4], "rev-vdW-DF2": [5.5, 5.4, 5.4], "optB88-vdW": [5.5, 5.4, 5.4], "spread": [0.0, 0.0, 0.0]}}}, "inhibitor_layers": {"Ru(0001)": {"form": "a layer of C₆H₉ from hexyne, held by C–Ru bonds (hexyne → C₆H₉* + ½ H₂)", "molecules_in_the_cell": 5, "molecules_per_nm2": 3.2, "height_Å": 4.8, "bonds_to_the_face": {"C–Ru": {"mean_Å": 2.18}}, "share_of_the_face_hidden_from_above": 0.94, "widest_opening_from_above_Å": 0.9, "widest_opening_with_one_missing_Å": 1.8, "energy_of_adding_the_first_eV": {"r²SCAN+rVV10": -3.16, "rev-vdW-DF2": -2.88, "optB88-vdW": -2.71, "spread": "0.45 eV (14%)"}, "loss_by_H₂": {"equation": "C₆H₉* + H₂ → hexyne + H*", "doubts": ["Some of these results are doubtful; see the notes after them."], "note": "Its top isn't given, as no sound one was located.", "reaction_energy_with_the_by_product_in_the_gas_eV": {"r²SCAN+rVV10": 1.73, "rev-vdW-DF2": 1.53, "optB88-vdW": 1.47, "spread": "0.26 eV (15%)"}, "vibrations": "calculated", "log10_rate_per_molecule_per_second": {"r²SCAN+rVV10": [-13.5, -4.6], "rev-vdW-DF2": [-9.5, -5.5, -3.0], "optB88-vdW": [-8.5, -4.9, -2.5]}, "notes_on_the_results": {"doubts": ["One of its bonds parts where no saddle was located, so its saddle is that of another stage.", "The layer is crowded, in that its weakest molecule gains 1.7 eV less than a lone one in r²SCAN+rVV10. Any one molecule's loss can relieve that, so a fast loss may only thin the layer."]}}}, "Al₂O₃": {"no_layer": "No layer was built, since by r²SCAN+rVV10 the whole molecule leaves within a second even at 100 °C, and no reaction that was found would leave a lasting product within an hour at 1 kPa and up to 400 °C."}}, "precursor_on_a_full_layer": {"Ru(0001)": {"cell": "1.57 nm², with 175 atoms in the slab and its layer, 2×2 k-points and a cutoff of 540 eV", "not_searched": ["No attack on the inhibitor was searched, since none of the usual sorts suits it and this precursor."], "whole_molecule": {"shortest_distances_Å": {"its H to an inhibitor's H": 2.21}, "height_of_its_Ru_above_the_undisturbed_layer's_highest_heavy_atom_Å": 2.8, "bader_charge_of_the_bound_molecule_e": -0.02, "binding_energy_eV": {"r²SCAN+rVV10": -0.45, "rev-vdW-DF2": -0.34, "optB88-vdW": -0.52, "spread": "0.18 eV (40%)"}, "vibrations": "estimated", "desorption": {"log10_rate_constant_per_second": {"r²SCAN+rVV10": ["at once", "at once", "at once"], "rev-vdW-DF2": ["at once", "at once", "at once"], "optB88-vdW": [12.7, "at once", "at once"]}}}, "fastest_reaction_by_r²SCAN+rVV10_at_250_C": {"equation": "Ru(tmm)(CO)₃ → C₇H₅O₃Ru* + H*, by C–H scission", "doubts": ["Some of these results are doubtful; see the notes after them."], "sort": "scission of one of its C–H bonds", "lengths_at_its_top_Å": {"C–H, parting": 1.68}, "barrier_eV": {"r²SCAN+rVV10": 1.91, "rev-vdW-DF2": 2.06, "optB88-vdW": 2.13, "spread": "0.22 eV (12%)"}, "top_eV": {"r²SCAN+rVV10": 1.45, "rev-vdW-DF2": 1.72, "optB88-vdW": 1.6, "spread": "0.27 eV (19%)"}, "reaction_energy_eV": {"r²SCAN+rVV10": 0.57, "rev-vdW-DF2": 0.87, "optB88-vdW": 0.72, "spread": "0.30 eV (53%)"}, "vibrations": "estimated", "log10_prefactor_per_second_at_250_C": 11.4, "notes_on_the_results": {"doubts": ["By r²SCAN+rVV10 at 250 °C its H could return within a second, so its rate holds only if that H is carried off.", "The search moved inhibitors by up to 2.1 Å across the face, and the energies include that. No barrier to those moves was calculated, so the layer may block more than this shows."]}}, "log10_rate_of_the_fastest_reaction_per_site_per_second": {"r²SCAN+rVV10": [-17.9, -15.0, -12.9], "rev-vdW-DF2": [-20.9, -17.1, -14.6], "optB88-vdW": [-17.3, -14.2, -12.3], "spread": [3.6, 2.9, 2.3]}, "other_reactions": [{"equation": "Ru(tmm)(CO)₃ → Ru(tmm)(CO)₂* + CO*", "r²SCAN+rVV10": {"reaction_energy_eV": -0.48}}]}}, "precursor_on_a_layer_with_one_molecule_missing": {"Ru(0001)": {"cell": "1.57 nm², with 160 atoms in the slab and its layer, 2×2 k-points and a cutoff of 540 eV", "not_searched": ["No attack on the inhibitor was searched, since none of the usual sorts suits it and this precursor."], "whole_molecule": {"shortest_distances_Å": {"its H to an inhibitor's H": 2.08}, "height_of_its_Ru_above_the_undisturbed_layer's_highest_heavy_atom_Å": 2.1, "bader_charge_of_the_bound_molecule_e": -0.02, "binding_energy_eV": {"r²SCAN+rVV10": -0.55, "rev-vdW-DF2": -0.39, "optB88-vdW": -0.61, "spread": "0.22 eV (40%)"}, "vibrations": "estimated", "desorption": {"log10_rate_constant_per_second": {"r²SCAN+rVV10": [12.4, "at once", "at once"], "rev-vdW-DF2": ["at once", "at once", "at once"], "optB88-vdW": [11.6, 12.8, "at once"]}}}, "fastest_reaction_by_r²SCAN+rVV10_at_250_C": {"equation": "Ru(tmm)(CO)₃ → C₇H₅O₃Ru* + H*, by C–H scission", "doubts": ["Some of these results are doubtful; see the notes after them."], "sort": "scission of one of its C–H bonds", "lengths_at_its_top_Å": {"C–H, parting": 1.55}, "barrier_eV": {"r²SCAN+rVV10": 1.2, "rev-vdW-DF2": 1.31, "optB88-vdW": 1.48, "spread": "0.28 eV (23%)"}, "top_eV": {"r²SCAN+rVV10": 0.65, "rev-vdW-DF2": 0.92, "optB88-vdW": 0.87, "spread": "0.27 eV (42%)"}, "reaction_energy_eV": {"r²SCAN+rVV10": 0.05, "rev-vdW-DF2": 0.36, "optB88-vdW": 0.34, "spread": "0.31 eV"}, "vibrations": "estimated", "log10_prefactor_per_second_at_250_C": 11.6, "notes_on_the_results": {"doubts": ["By r²SCAN+rVV10 at 250 °C its H could return within a second, so its rate holds only if that H is carried off."]}}, "log10_rate_of_the_fastest_reaction_per_site_per_second": {"r²SCAN+rVV10": [-8.1, -7.0, -6.1], "rev-vdW-DF2": [-11.3, -9.5, -8.3], "optB88-vdW": [-10.7, -9.1, -7.9], "spread": [3.2, 2.5, 2.2]}}}, "comparison": {"about": "These are calculated steps on ideal slabs, and no forecast of whether or where a film grows, even where the methods agree. A rule that we built on such steps called 22 of 50 published cases of selective deposition rightly (44%), where always saying “no selectivity” gets 25. What follows comes from the same states as the rates above. The precursor's uptake is how often an empty site gains it for at least a second. Where the bound molecule stays that long, every collision is assumed to count, less any that a calculated saddle before that state turns back. Otherwise it's the collisions times the chance of its likeliest reaction that leaves its central atom there. It has a range where a product can fall back or carry that atom off, or where the whole molecule, if it ignored its neighbours, would fill most sites but leaves within a second, as the further step that uses that state up takes a second or no time. Where r²SCAN+rVV10 has a by-product leave within that second, its calculated exit is the further step, and gives no range. By our own criterion the inhibitor stays where a lone molecule takes the layer's form within 100 s at 100 Pa, and then can't return to the gas within a second. A form that loses an H to a metal, or an acidic one to a bare metallic nitride's N or a metal's adsorbed O (whose hop to the metal is assumed), stays instead unless it's over 0.2 eV uphill in free energy, with that H adsorbed or gone as H₂ at 0.1 Pa, and always where we lack the H's energy. The layer is then taken to be complete, unless heat removes one of its molecules, or takes one over the top of a scission on a metal (other than a β hydrogen's), within a second, which may only thin it, and the precursor then has no rate. Nor has it where a form that wouldn't last crosses such a top, or loses one of two fragments other than H, sooner than it returns to the gas. Otherwise, where no form stays the surface is taken to be clean, though a few molecules may still break there, and where only another form does, whose layer wasn't calculated, the precursor has no rate. A layer is full by our own cut-off on what a further molecule gains, and a missing molecule's site is as it was before the inhibitor came. Further bonds, cross-links and reactions of a molecule's leftover ligands are left out, and only a few sorts of loss were searched. A form that has given off a by-product is assumed not to return, though on a hydroxylated oxide it might, by taking a neighbouring OH's proton.", "the_inhibitor's_fate": {"Ru(0001)": {"note": "These leave out its decomposition, which has no calculated rate.", "r²SCAN+rVV10": ["stays unless it decomposes", "stays unless it decomposes", "stays unless it decomposes"], "rev-vdW-DF2": ["stays unless it decomposes", "stays unless it decomposes", "stays unless it decomposes"], "optB88-vdW": ["stays unless it decomposes", "stays unless it decomposes", "stays unless it decomposes"]}, "Al₂O₃": {"r²SCAN+rVV10": ["reacts too slowly to stay", "reacts too slowly to stay", "reacts too slowly to stay"], "rev-vdW-DF2": ["reacts too slowly to stay", "reacts too slowly to stay", "reacts too slowly to stay"], "optB88-vdW": ["reacts too slowly to stay", "reacts too slowly to stay", "reacts too slowly to stay"], "HSE06-D3(BJ)": ["reacts too slowly to stay", "reacts too slowly to stay", "reacts too slowly to stay"], "ωB97M-V": ["reacts too slowly to stay", "reacts too slowly to stay", "reacts too slowly to stay"]}}, "log10_of_the_precursor's_uptake_on_Ru(0001)_over_that_on_Al₂O₃": {"without the inhibitor": {"r²SCAN+rVV10": ["8.6 to 10.9", "8.0 to 10.0", "7.6 to 10.6"], "rev-vdW-DF2": ["9.8 to 13.6", "9.0 to 12.2", "8.5 to 12.0"], "optB88-vdW": ["6.6 to 9.9", "6.4 to 9.1", "6.3 to 9.5"], "spread": [3.7, 3.1, 2.5]}}, "at_250_C": {"the inhibitor": "By r²SCAN+rVV10, on Ru(0001) the inhibitor stays unless it decomposes, and on Al₂O₃ it reacts too slowly to stay. On Ru(0001) one more molecule would still lower the free energy, by about 0.1 eV, so a real layer may be denser, and may block better. On Ru(0001) no rate is given for the layer's loss by heat. The film's own surface is like Ru(0001), so in this model further doses of the inhibitor would fare on the film as they do there.", "without the inhibitor": "By r²SCAN+rVV10, on Ru(0001) the precursor binds by 4.2 eV and stays, and is assumed to be taken up at every collision, which is an upper limit, as any barrier on its way in is left out. On Ru(0001) its bound state already has a bond far longer than in the gas, and so is partly reacted. On Al₂O₃ the precursor is taken up by reacting (O–H* + Ru(tmm)(CO)₃ → O–Ru(CO)₃(tmm·H)* (one of its paths)), at about 10^-6 s⁻¹, or at about 10^-4 s⁻¹ if the product of another path (O–H* + Ru(tmm)(CO)₃ → O–Ru(CO)₃(tmm·H)* (one of its paths)), which can fall back, is used up at once. Its calculated uptake is at least tenfold faster on Ru(0001) by all 3 methods."}}, "run_times": {"about": "Measured hours of all the calculations that this pair draws on, most of which other records share. A card is a GPU.", "programs": ["dft", "dft", "PET-MAD-S 1.6.0", "simple-dftd3 1.7"], "r²SCAN+rVV10": {"core_hours": 1160.17, "card_hours": 1.76}, "rev-vdW-DF2": {"core_hours": 185.49}, "optB88-vdW": {"core_hours": 183.88}, "HSE06-D3(BJ)": {"core_hours": 1.79, "card_hours": 0.09}, "ωB97M-V": {"core_hours": 5.87, "card_hours": 0.16}, "searches, and other runs": {"core_hours": 465.09, "card_hours": 0.23}}}